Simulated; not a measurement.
{"formula": "V5MoFe2", "space_group": "I4/mmm", "property": "magnetic ground state among collinear orders", "method": {"name": "r²SCAN", "program": "dft", "known_error": "On metals of V to Ni other than oxides and halides in our tests, it told rightly whether a magnet has a net moment or is an antiferromagnet in 82 of 96, made strong magnets' net moments 14% too large on average, and gave moments to 13 of 22 that have no magnetic order. Its competing phases and elements may have used any of our builds. Put on one zero, their energies agreed within 0.13 meV per atom in nine of ten, but about one magnetic run in fifty ended in another state."}, "notes": ["The moments are spins alone, and a site's is that within a sphere whose radius is about 0.4 of its atom's shortest bond.", "A label such as V1 counts that element's sites, in the structure's order.", "The polarisation is averaged over about 0.1 eV.", "Moments that are too large can reverse the polarisation's sign, as they do in iron.", "r²SCAN puts the magnetic metals Cr, Fe and Co too low in energy beside many of their compounds, so one that has been made can seem unstable, most of all where that element is among its competing phases.", "In our tests r²SCAN made most magnetic metals' net moments too large, a few by over half. A weak moment can be several times too large, and even a large one may not be real."], "caution": "Some of these results are doubtful; see the notes after them.", "values": {"magnetic_order": "ferrimagnetic", "kind_of_order_is_decided_in_this_method": true, "net_moment_μB_per_formula_unit": 1.03, "magnetisation_T": 0.11, "site_moments_μB": {"V1": 0.89, "V2": -0.98, "Mo": 0.43, "Fe": 2.2}, "spin_polarisation_at_fermi_level_percent": 14, "list_of_orders": [{"order": "the ground state's order (spins opposed in all of the V1–V2 pairs at 2.57 Å, none of the Fe–Fe pairs at 3.00 Å and none at 4.19 Å)", "energy_meV_per_magnetic_atom": 0}, {"order": "spins opposed in none of the Fe–Fe pairs at 3.00 Å and all at 4.19 Å (no moment on V and 1.7 μB on Fe)", "energy_meV_per_magnetic_atom": 54}, {"order": "spins opposed in all of the Fe–Fe pairs at 3.00 Å and all at 4.19 Å (no moment on V and 1.4 μB on Fe)", "energy_meV_per_magnetic_atom": 66}]}, "structure": {"cell": {"a": 5.921, "c": 5.99}, "sites": [["V", "2a", 0, 0, 0], ["V", "8f", 0.25, 0.25, 0.25], ["Mo", "2b", 0, 0, 0.5], ["Fe", "4c", 0, 0.5, 0]], "relaxed_in": "r²SCAN", "starting_structure": "a calculated one from the Alexandria database"}, "ground_state": {"method": "r²SCAN", "program": "dft", "energy_above_hull_meV_per_atom": 24}, "notes_on_the_results": {"notes": ["By their coarse meshes of k-points, the list's energies can be several meV off.", "Spins are opposed in all of the Fe–V2 pairs at 2.57 Å and in all of the V1–V2 pairs at 2.57 Å.", "This is the lowest state found from 32 collinear starts. The list's distances and energies, per V or Fe atom, are from rougher runs with fewer k-points, on the structure relaxed from parallel spins. Some spins of a parallel start turned over by themselves, so there is no relaxed parallel state to compare with. The list leaves out further states, from +68 up."]}}